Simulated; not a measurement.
{"formula": "Cs3PuO4(OH)2·3H2O", "space_group": "C2/c", "property": "a calculation that gave no result", "of": {"calculation": "Bader's analysis"}, "method": {"name": "Bader's analysis, for the crystal as relaxed in r²SCAN+U (U = 1 eV on Pu)", "program": "dft"}, "notes": ["The remaining notes are on the crystal's structure and ground state.", "With spin–orbit coupling a gap in r²SCAN+U is usually too narrow, so it needn't be nearer the real one than the gap without.", "r²SCAN+U can choose the wrong magnetic order, or give one to a crystal that really has none."], "caution": "The crystal's structure or ground state is in some doubt; see the notes after the results.", "structure": {"cell": {"a": 12.556, "b": 11.458, "c": 8.012, "beta": 92.01}, "sites": [["Cs", "4e", 0, 0.0643, 0.25], ["Cs", "8f", 0.1986, 0.4093, 0.4529], ["Pu", "4c", 0.25, 0.25, 0], ["O", "4e", 0, 0.5207, 0.25], ["O", "8f", 0.0717, 0.1831, 0.5827], ["O", "8f", 0.0779, 0.3423, -0.0063], ["O", "8f", 0.187, 0.1237, 0.8841], ["O", "8f", 0.2228, 0.1801, 0.2029], ["H", "8f", 0.0139, 0.2418, 0.5641], ["H", "8f", 0.0303, 0.426, 0.8383], ["H", "8f", 0.0593, 0.3843, 0.0932], ["H", "8f", 0.0973, 0.1872, 0.6985]], "relaxed_in": "r²SCAN+U (U = 1 eV on Pu)", "starting_structure": "a measured one from the Crystallography Open Database"}, "ground_state": {"method": "r²SCAN+U", "program": "dft", "energy_above_hull_meV_per_atom": 0, "magnetic_order": "ferromagnetic", "kind_of_order_is_decided_in_this_method": false}, "notes_on_the_results": {"notes": ["The DFT code has no result, since this run didn't finish.", "The remaining notes are on the crystal's structure and ground state.", "The ground state's moments on plutonium are the spins alone, without the orbital moments that spin–orbit coupling brings. The real moments on plutonium, and their order, may be quite different, or they may vanish.", "The magnetic order is undecided, since the lowest states are too close to rank with confidence."]}, "run_times": {"this_calculation": ["r²SCAN+U single point with Bader charges, stopped by an error, 3 runs (42 atoms, 80 k-points, spin-polarised): 2.9 to 5.5 min each on 16 vCPUs (AMD EPYC), summing to 11 min."]}}